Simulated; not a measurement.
{"formula": "LiCeTiO4", "space_group": "P4/nmm", "property": "band gap", "method": {"name": "HSE06, without phonons or spin–orbit coupling", "program": "dft", "known_error": "We have no test on such magnets, and in our tests on 44 magnetic insulators of 3d metals HSE06 missed the measured gap by 0.7 eV on average."}, "notes": ["The remaining notes are on the crystal's structure and ground state.", "r²SCAN+U can choose the wrong magnetic order, or give one to a crystal that really has none."], "caution": "The crystal's structure or ground state is in some doubt; see the notes after the results.", "values": {"band_gap_eV": 1.57, "gap_type": "direct", "valence_top_at": "Γ", "conduction_bottom_at": "Γ", "least_direct_gap_eV": 1.57, "sizes_of_the_largest_moments_within_atomic_spheres_μB": {"Ce": 0.94}}, "structure": {"origin_choice": 2, "cell": {"a": 3.729, "c": 12.239}, "sites": [["Li", "2a", 0.75, 0.25, 0], ["Ce", "2c", 0.25, 0.25, 0.3832], ["Ti", "2c", 0.25, 0.25, 0.7943], ["O", "2c", 0.25, 0.25, 0.5753], ["O", "2c", 0.25, 0.25, 0.9399], ["O", "4f", 0.75, 0.25, 0.2463]], "relaxed_in": "r²SCAN+U (U = 1 eV on Ce and 1.4 eV on Ti)", "starting_structure": "a calculated one, made by putting other elements into a structure from the Materials Project or the Crystallography Open Database and relaxing it with the learned potential PET-OMat"}, "ground_state": {"method": "r²SCAN+U", "program": "dft", "energy_above_hull_meV_per_atom": 30, "band_gap_eV": 0.14, "magnetic_order": "ferromagnetic", "kind_of_order_is_decided_in_this_method": false}, "notes_on_the_results": {"notes": ["Both edges belong to the majority spin.", "The valence bands are as high at Z, to within 0.01 eV.", "The remaining notes are on the crystal's structure and ground state.", "The magnetic order is undecided, since the lowest states are too close to rank with confidence.", "An order of the f orbitals strains the crystal by up to 0.3%, which is averaged out in the structure that is given."]}, "run_times": {"this_property": ["HSE06 single point with band energies, 2 runs (14 atoms, 50 k-points, bands at 4 k-points, spin-polarised): 4.0 to 4.7 min each on 16 vCPUs (Intel Xeon)."]}}